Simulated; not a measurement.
{"series": "Responses to fields and strains: Wurtzites with 2 Y on cation sites, in a cell of 48 formula units, stress-free", "what_changes": "the host", "about": "These values are gathered from the members' own records, and the series may have further members that aren't given here. A pair of members is compared in the methods that have both. The methods disagree on it if two put it in opposite orders, each by more than any stated margin, and it's otherwise too close to tell if one is within that margin. Signs are counted likewise. A percentage is null where the mean size is within the margin. Agreement between methods doesn't show that they're right.", "quantities": [{"quantity": "the wurtzite phase's static permittivity along c", "methods_and_checks": [{"for": ["AlN", "Al0.75Sc0.25N", "Al0.67Sc0.33N", "Al0.83Sc0.17N"], "about": "DFT, for one domain at 0 K, from structures that the learned potential PET-MAD proposed. Each functional has its own relaxations. Against measurements, the static permittivity of stress-free cells in r²SCAN+rVV10 had errors of −35 to +15% (9 values) in AlN and its alloys."}, {"for": ["GaN", "Ga0.75Sc0.25N"], "about": "DFT, for one domain at 0 K, from structures that the learned potential PET-MAD proposed. Each functional has its own relaxations. Against measurements, the static permittivity of stress-free cells in r²SCAN+rVV10 had errors of +0 to +1% (2 values) in GaN."}], "members": [{"member": "AlN", "r²SCAN+rVV10": 9.63, "r²SCAN": 9.66, "PBEsol": 10.31, "LDA": 10.04, "HSE06": 9.62}, {"member": "GaN", "r²SCAN+rVV10": 10.96, "r²SCAN": 11.05, "PBEsol": 11.62, "LDA": 11.14, "HSE06": 10.69}, {"member": "Al0.75Sc0.25N", "r²SCAN+rVV10": 12.47, "r²SCAN": 12.5, "PBEsol": 13.35, "LDA": 13.12, "HSE06": 12.37}, {"member": "Al0.67Sc0.33N", "r²SCAN+rVV10": 13.58, "r²SCAN": 13.54, "PBEsol": 14.67, "LDA": 14.53, "HSE06": 13.42}, {"member": "Al0.83Sc0.17N", "r²SCAN+rVV10": 11.25, "r²SCAN": 11.28, "PBEsol": 12.03, "LDA": 11.78, "HSE06": 11.18}, {"member": "Ga0.75Sc0.25N", "r²SCAN+rVV10": 13.1, "r²SCAN": 13.15, "PBEsol": 13.86, "LDA": 13.51, "HSE06": 12.68}], "agreement": {"margin": 0.05, "all methods": {"on_each_member's_sign": {"agree": 6, "disagree": 0}, "on_each_pair's_order": {"agree": 15, "disagree": 0}}, "r²SCAN against r²SCAN+rVV10": {"on_each_member's_sign": {"agree": 6, "disagree": 0}, "on_each_pair's_order": {"agree": 15, "disagree": 0}, "mean_difference": 0.0317, "mean_absolute_difference_as_percent_of_the_mean_size": 0.4, "mean_absolute_difference_in_changes_between_members_as_percent_of_their_mean_size": 2.6}, "PBEsol against r²SCAN+rVV10": {"on_each_member's_sign": {"agree": 6, "disagree": 0}, "on_each_pair's_order": {"agree": 15, "disagree": 0}, "mean_difference": 0.808, "mean_absolute_difference_as_percent_of_the_mean_size": 6.8, "mean_absolute_difference_in_changes_between_members_as_percent_of_their_mean_size": 10.1}, "LDA against r²SCAN+rVV10": {"on_each_member's_sign": {"agree": 6, "disagree": 0}, "on_each_pair's_order": {"agree": 15, "disagree": 0}, "mean_difference": 0.522, "mean_absolute_difference_as_percent_of_the_mean_size": 4.4, "mean_absolute_difference_in_changes_between_members_as_percent_of_their_mean_size": 17.1}, "HSE06 against r²SCAN+rVV10": {"on_each_member's_sign": {"agree": 6, "disagree": 0}, "on_each_pair's_order": {"agree": 15, "disagree": 0}, "mean_difference": -0.172, "mean_absolute_difference_as_percent_of_the_mean_size": 1.5, "mean_absolute_difference_in_changes_between_members_as_percent_of_their_mean_size": 9.9}}}, {"quantity": "the wurtzite phase's e33, in C/m²", "methods_and_checks": [{"for": ["AlN", "Al0.75Sc0.25N", "Al0.67Sc0.33N", "Al0.83Sc0.17N"], "about": "DFT, for one domain at 0 K, from structures that the learned potential PET-MAD proposed. Each functional has its own relaxations. Against measurements, the constants e of stress-free cells in r²SCAN+rVV10 had errors of −13 to +24% (14 values) in AlN and its alloys."}, {"for": ["GaN", "Ga0.75Sc0.25N"], "about": "DFT, for one domain at 0 K, from structures that the learned potential PET-MAD proposed. Each functional has its own relaxations. This quantity wasn't checked against measurements in GaN."}], "members": [{"member": "AlN", "r²SCAN+rVV10": 1.59, "r²SCAN": 1.54, "PBEsol": 1.67, "LDA": 1.74, "HSE06": 1.62}, {"member": "GaN", "r²SCAN+rVV10": 0.92, "r²SCAN": 0.85, "PBEsol": 0.88, "LDA": 0.94, "HSE06": 0.9}, {"member": "Al0.75Sc0.25N", "r²SCAN+rVV10": 2.24, "r²SCAN": 2.17, "PBEsol": 2.38, "LDA": 2.5, "HSE06": 2.27}, {"member": "Al0.67Sc0.33N", "r²SCAN+rVV10": 2.62, "r²SCAN": 2.51, "PBEsol": 2.82, "LDA": 2.98, "HSE06": 2.63}, {"member": "Al0.83Sc0.17N", "r²SCAN+rVV10": 1.96, "r²SCAN": 1.89, "PBEsol": 2.06, "LDA": 2.16, "HSE06": 1.99}, {"member": "Ga0.75Sc0.25N", "r²SCAN+rVV10": 1.71, "r²SCAN": 1.62, "PBEsol": 1.69, "LDA": 1.81, "HSE06": 1.64}], "agreement": {"margin": 0.015, "all methods": {"on_each_member's_sign": {"agree": 6, "disagree": 0}, "on_each_pair's_order": {"agree": 15, "disagree": 0}}, "r²SCAN against r²SCAN+rVV10": {"on_each_member's_sign": {"agree": 6, "disagree": 0}, "on_each_pair's_order": {"agree": 15, "disagree": 0}, "mean_difference": -0.0767, "mean_absolute_difference_as_percent_of_the_mean_size": 4.2, "mean_absolute_difference_in_changes_between_members_as_percent_of_their_mean_size": 3.4}, "PBEsol against r²SCAN+rVV10": {"on_each_member's_sign": {"agree": 6, "disagree": 0}, "on_each_pair's_order": {"agree": 15, "disagree": 0}, "mean_difference": 0.0767, "mean_absolute_difference_as_percent_of_the_mean_size": 5.3, "mean_absolute_difference_in_changes_between_members_as_percent_of_their_mean_size": 15.9}, "LDA against r²SCAN+rVV10": {"on_each_member's_sign": {"agree": 6, "disagree": 0}, "on_each_pair's_order": {"agree": 15, "disagree": 0}, "mean_difference": 0.182, "mean_absolute_difference_as_percent_of_the_mean_size": 9.9, "mean_absolute_difference_in_changes_between_members_as_percent_of_their_mean_size": 20.8}, "HSE06 against r²SCAN+rVV10": {"on_each_member's_sign": {"agree": 6, "disagree": 0}, "on_each_pair's_order": {"agree": 15, "disagree": 0}, "mean_difference": 0.00167, "mean_absolute_difference_as_percent_of_the_mean_size": 1.7, "mean_absolute_difference_in_changes_between_members_as_percent_of_their_mean_size": 6.3}}}, {"quantity": "the wurtzite phase's d33 with its plane clamped, in pm/V", "methods_and_checks": [{"for": ["AlN", "Al0.75Sc0.25N", "Al0.67Sc0.33N", "Al0.83Sc0.17N"], "about": "DFT, for one domain at 0 K, from structures that the learned potential PET-MAD proposed. Each functional has its own relaxations. Against measurements, the constants d of stress-free cells in r²SCAN+rVV10 had errors of −22 to +28% (9 values) in AlN and its alloys."}, {"for": ["GaN", "Ga0.75Sc0.25N"], "about": "DFT, for one domain at 0 K, from structures that the learned potential PET-MAD proposed. Each functional has its own relaxations. This quantity wasn't checked against measurements in GaN."}], "members": [{"member": "AlN", "r²SCAN+rVV10": 4.47, "r²SCAN": 4.34, "PBEsol": 5.12, "LDA": 5.08, "HSE06": 4.6}, {"member": "GaN", "r²SCAN+rVV10": 2.5, "r²SCAN": 2.35, "PBEsol": 2.53, "LDA": 2.54, "HSE06": 2.46}, {"member": "Al0.75Sc0.25N", "r²SCAN+rVV10": 9.32, "r²SCAN": 8.96, "PBEsol": 11.03, "LDA": 11.24, "HSE06": 9.57}, {"member": "Al0.67Sc0.33N", "r²SCAN+rVV10": 13.38, "r²SCAN": 12.57, "PBEsol": 16.35, "LDA": 17.09, "HSE06": 13.54}, {"member": "Al0.83Sc0.17N", "r²SCAN+rVV10": 7.16, "r²SCAN": 6.88, "PBEsol": 8.29, "LDA": 8.4, "HSE06": 7.34}, {"member": "Ga0.75Sc0.25N", "r²SCAN+rVV10": 6.97, "r²SCAN": 6.56, "PBEsol": 7.29, "LDA": 7.42, "HSE06": 6.57}], "agreement": {"margin": 0.05, "all methods": {"on_each_member's_sign": {"agree": 6, "disagree": 0}, "on_each_pair's_order": {"agree": 15, "disagree": 0}}, "r²SCAN against r²SCAN+rVV10": {"on_each_member's_sign": {"agree": 6, "disagree": 0}, "on_each_pair's_order": {"agree": 15, "disagree": 0}, "mean_difference": -0.357, "mean_absolute_difference_as_percent_of_the_mean_size": 4.9, "mean_absolute_difference_in_changes_between_members_as_percent_of_their_mean_size": 6.2}, "PBEsol against r²SCAN+rVV10": {"on_each_member's_sign": {"agree": 6, "disagree": 0}, "on_each_pair's_order": {"agree": 15, "disagree": 0}, "mean_difference": 1.13, "mean_absolute_difference_as_percent_of_the_mean_size": 15.5, "mean_absolute_difference_in_changes_between_members_as_percent_of_their_mean_size": 28.0}, "LDA against r²SCAN+rVV10": {"on_each_member's_sign": {"agree": 6, "disagree": 0}, "on_each_pair's_order": {"agree": 15, "disagree": 0}, "mean_difference": 1.33, "mean_absolute_difference_as_percent_of_the_mean_size": 18.2, "mean_absolute_difference_in_changes_between_members_as_percent_of_their_mean_size": 33.8}, "HSE06 against r²SCAN+rVV10": {"on_each_member's_sign": {"agree": 6, "disagree": 0}, "on_each_pair's_order": {"agree": 15, "disagree": 0}, "mean_difference": 0.0467, "mean_absolute_difference_as_percent_of_the_mean_size": 2.6, "mean_absolute_difference_in_changes_between_members_as_percent_of_their_mean_size": 5.7}}}, {"quantity": "the wurtzite phase's thickness coupling kt², in %", "methods_and_checks": [{"for": ["AlN", "Al0.75Sc0.25N", "Al0.67Sc0.33N", "Al0.83Sc0.17N"], "about": "DFT, for one domain at 0 K, from structures that the learned potential PET-MAD proposed. Each functional has its own relaxations. Against measurements, the coupling of stress-free cells in r²SCAN+rVV10 had errors of −4 to +94% (7 values) in AlN and its alloys."}, {"for": ["GaN", "Ga0.75Sc0.25N"], "about": "DFT, for one domain at 0 K, from structures that the learned potential PET-MAD proposed. Each functional has its own relaxations. This quantity wasn't checked against measurements in GaN."}], "members": [{"member": "AlN", "r²SCAN+rVV10": 7.7, "r²SCAN": 7.3, "PBEsol": 8.6, "LDA": 9.0, "HSE06": 8.0}, {"member": "GaN", "r²SCAN+rVV10": 2.3, "r²SCAN": 2.0, "PBEsol": 2.1, "LDA": 2.4, "HSE06": 2.3}, {"member": "Al0.75Sc0.25N", "r²SCAN+rVV10": 15.9, "r²SCAN": 14.9, "PBEsol": 18.2, "LDA": 19.5, "HSE06": 16.5}, {"member": "Al0.67Sc0.33N", "r²SCAN+rVV10": 22.6, "r²SCAN": 20.8, "PBEsol": 26.2, "LDA": 28.4, "HSE06": 23.1}, {"member": "Al0.83Sc0.17N", "r²SCAN+rVV10": 12.3, "r²SCAN": 11.5, "PBEsol": 13.8, "LDA": 14.8, "HSE06": 12.8}, {"member": "Ga0.75Sc0.25N", "r²SCAN+rVV10": 9.3, "r²SCAN": 8.3, "PBEsol": 9.1, "LDA": 10.1, "HSE06": 8.8}], "agreement": {"margin": 0.15, "all methods": {"on_each_member's_sign": {"agree": 6, "disagree": 0}, "on_each_pair's_order": {"agree": 15, "disagree": 0}}, "r²SCAN against r²SCAN+rVV10": {"on_each_member's_sign": {"agree": 6, "disagree": 0}, "on_each_pair's_order": {"agree": 15, "disagree": 0}, "mean_difference": -0.883, "mean_absolute_difference_as_percent_of_the_mean_size": 7.6, "mean_absolute_difference_in_changes_between_members_as_percent_of_their_mean_size": 7.4}, "PBEsol against r²SCAN+rVV10": {"on_each_member's_sign": {"agree": 6, "disagree": 0}, "on_each_pair's_order": {"agree": 15, "disagree": 0}, "mean_difference": 1.32, "mean_absolute_difference_as_percent_of_the_mean_size": 12.4, "mean_absolute_difference_in_changes_between_members_as_percent_of_their_mean_size": 21.0}, "LDA against r²SCAN+rVV10": {"on_each_member's_sign": {"agree": 6, "disagree": 0}, "on_each_pair's_order": {"agree": 15, "disagree": 0}, "mean_difference": 2.35, "mean_absolute_difference_as_percent_of_the_mean_size": 20.1, "mean_absolute_difference_in_changes_between_members_as_percent_of_their_mean_size": 29.5}, "HSE06 against r²SCAN+rVV10": {"on_each_member's_sign": {"agree": 6, "disagree": 0}, "on_each_pair's_order": {"agree": 15, "disagree": 0}, "mean_difference": 0.233, "mean_absolute_difference_as_percent_of_the_mean_size": 3.4, "mean_absolute_difference_in_changes_between_members_as_percent_of_their_mean_size": 5.6}}}, {"quantity": "the wurtzite phase's C33, in GPa", "methods_and_checks": [{"for": ["AlN", "Al0.75Sc0.25N", "Al0.67Sc0.33N", "Al0.83Sc0.17N"], "about": "DFT, for one domain at 0 K, from structures that the learned potential PET-MAD proposed. Each functional has its own relaxations. Against measurements, the stiffness of stress-free cells in r²SCAN+rVV10 had errors of −16 to +14% (19 values) in AlN and its alloys."}, {"for": ["GaN", "Ga0.75Sc0.25N"], "about": "DFT, for one domain at 0 K, from structures that the learned potential PET-MAD proposed. Each functional has its own relaxations. Against measurements, the stiffness of stress-free cells in r²SCAN+rVV10 had errors of −2 to +5% (5 values) in GaN."}], "members": [{"member": "AlN", "r²SCAN+rVV10": 355.0, "r²SCAN": 355.0, "PBEsol": 326.0, "LDA": 341.0, "HSE06": 352.0}, {"member": "GaN", "r²SCAN+rVV10": 368.0, "r²SCAN": 364.0, "PBEsol": 347.0, "LDA": 371.0, "HSE06": 366.0}, {"member": "Al0.75Sc0.25N", "r²SCAN+rVV10": 240.0, "r²SCAN": 242.0, "PBEsol": 216.0, "LDA": 222.0, "HSE06": 237.0}, {"member": "Al0.67Sc0.33N", "r²SCAN+rVV10": 196.0, "r²SCAN": 200.0, "PBEsol": 172.0, "LDA": 175.0, "HSE06": 194.0}, {"member": "Al0.83Sc0.17N", "r²SCAN+rVV10": 274.0, "r²SCAN": 275.0, "PBEsol": 249.0, "LDA": 257.0, "HSE06": 271.0}, {"member": "Ga0.75Sc0.25N", "r²SCAN+rVV10": 246.0, "r²SCAN": 246.0, "PBEsol": 232.0, "LDA": 243.0, "HSE06": 249.0}], "agreement": {"margin": 1.5, "all methods": {"on_each_member's_sign": {"agree": 6, "disagree": 0}, "on_each_pair's_order": {"agree": 15, "disagree": 0}}, "r²SCAN against r²SCAN+rVV10": {"on_each_member's_sign": {"agree": 6, "disagree": 0}, "on_each_pair's_order": {"agree": 15, "disagree": 0}, "mean_difference": 0.5, "mean_absolute_difference_as_percent_of_the_mean_size": 0.7, "mean_absolute_difference_in_changes_between_members_as_percent_of_their_mean_size": 3.8}, "PBEsol against r²SCAN+rVV10": {"on_each_member's_sign": {"agree": 6, "disagree": 0}, "on_each_pair's_order": {"agree": 15, "disagree": 0}, "mean_difference": -22.8, "mean_absolute_difference_as_percent_of_the_mean_size": 8.2, "mean_absolute_difference_in_changes_between_members_as_percent_of_their_mean_size": 7.1}, "LDA against r²SCAN+rVV10": {"on_each_member's_sign": {"agree": 6, "disagree": 0}, "on_each_pair's_order": {"agree": 15, "disagree": 0}, "mean_difference": -11.7, "mean_absolute_difference_as_percent_of_the_mean_size": 4.5, "mean_absolute_difference_in_changes_between_members_as_percent_of_their_mean_size": 13.6}, "HSE06 against r²SCAN+rVV10": {"on_each_member's_sign": {"agree": 6, "disagree": 0}, "on_each_pair's_order": {"agree": 15, "disagree": 0}, "mean_difference": -1.67, "mean_absolute_difference_as_percent_of_the_mean_size": 1.0, "mean_absolute_difference_in_changes_between_members_as_percent_of_their_mean_size": 2.8}}}]}